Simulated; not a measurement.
{"formula": "Sc4CoNi2Zn", "space_group": "R-3m", "property": "Bader charges", "method": {"name": "r²SCAN, with Bader's analysis of the density", "program": "our DFT code", "known_error": "In our tests on over 100 crystals, our DFT code's and VASP's mean charges of an element differed by 0.01 e in the median, and by about 0.3 e at most, in perchlorates, where our DFT code's match a calculation with all the electrons."}, "notes": ["A Bader charge is not an oxidation state: in a salt it's usually smaller, and in an alloy it also counts how the atoms share the space.", "Our own script averages the atoms' charges, and gives any maximum of the density on a bond between two like atoms of a non-metal or metalloid to those atoms.", "Electrons between the atoms, as in an electride, count as an atom's unless the density has a maximum there.", "The remaining notes are on the crystal's structure and ground state.", "r²SCAN puts the magnetic metals Cr, Fe and Co too low in energy beside many of their compounds, so one that has been made can seem unstable, most of all where that element is among its competing phases.", "r²SCAN can give a metal moments that are too large, or that the real one lacks, and can choose the wrong order."], "structure": {"cell": {"a": 4.519, "c": 22.206}, "sites": [["Sc", "6c", 0, 0, 0.121], ["Sc", "6c", 0, 0, 0.3718], ["Co", "3a", 0, 0, 0], ["Ni", "6c", 0, 0, 0.2503], ["Zn", "3b", 0, 0, 0.5]], "relaxed_in": "r²SCAN", "starting_structure": "a calculated one from the Alexandria database"}, "values": {"mean_charges_e": {"Sc": 1.47, "Co": -1.49, "Ni": -1.6, "Zn": -1.18}, "mean_basin_volumes_Å3": {"Sc": 11.2, "Co": 21.1, "Ni": 21.9, "Zn": 21.4}}, "ground_state": {"method": "r²SCAN", "program": "our DFT code", "energy_above_hull_meV_per_atom": 25, "magnetic_order": "antiferromagnetic"}, "run_times": {"this_property": ["Our DFT code, r²SCAN single point with Bader charges (16 atoms, 432 k-points, spin-polarised): 59 s on 16 vCPUs (AMD EPYC)."]}}